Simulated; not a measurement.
{"formula": "ScUS4", "space_group": "C2/m", "property": "effective masses", "method": {"name": "r²SCAN+rVV10 without spin–orbit coupling or phonons, as the bare bands' conductivity masses, averaged over each edge's carriers at 300 K", "program": "The DFT code and BoltzTraP2 26.3.1"}, "notes": ["The layers lie in the bc plane.", "A carrier's mass is the harmonic mean over directions.", "The distance to the next band is the least at one k-point, among the states within 0.1 eV of the edge.", "The moments are held in their order, which a real crystal may have lost at 300 K. Another order, even of nearly the same energy, can halve or double a heavy mass.", "Values are capped at 50 mₑ. A heavier mass is only rough, and the interpolation's noise can make it far too light.", "In reality an actinide's 5f bands are much changed by spin–orbit coupling and by correlation, which are left out, so the figures for any edge that is made of them are only a rough guide.", "The remaining notes are on the crystal's structure and ground state.", "A partly filled 5f shell has several states in r²SCAN, and a calculation can end in one that is up to 0.1 eV per atom above the lowest, with another gap and another ranking of the magnetic orders.", "The ground state's moments on uranium are the spins alone, without the orbital moments that spin–orbit coupling brings. The real moments on uranium, and their order, may be quite different, or they may vanish.", "r²SCAN puts the filled 5f levels of uranium too high and the empty ones too low, so the real gap may be much wider than r²SCAN's.", "With spin–orbit coupling a gap in r²SCAN+rVV10 is usually too narrow, so it needn't be nearer the real one than the gap without.", "r²SCAN+rVV10 can choose the wrong magnetic order, or give one to a crystal that really has none."], "caution": "Some of these results are doubtful; see the notes after them.", "values": {"electron_mass_mₑ": 7.1, "electron_masses_by_direction_mₑ": {"at 8° from c": 4.1, "along b": 8.6, "at 8° from the normal to the bc plane": 16}, "electron_mass_within_layers_mₑ": 5.7, "electron_density_of_states_mass_mₑ": 5.3, "effective_density_of_conduction_states_at_300_K_per_cm3": 3e+20, "distance_to_the_next_conduction_band_of_its_spin_eV": 0.12, "hole_mass_mₑ": "over 50", "hole_masses_by_direction_mₑ": {"at 10° from the normal to the ab plane": "over 50", "along b": "over 50", "at 10° from a": "over 50"}, "hole_mass_within_layers_mₑ": "over 50", "hole_density_of_states_mass_mₑ": 27, "effective_density_of_valence_states_at_300_K_per_cm3": 3.4e+21, "distance_to_the_next_valence_band_of_its_spin_eV": 0.01}, "structure": {"cell": {"a": 13.365, "b": 3.901, "c": 6.523, "beta": 119.55}, "sites": [["Sc", "2a", 0, 0, 0], ["U", "2d", 0, 0.5, 0.5], ["S", "4i", 0.1211, 0, 0.7905], ["S", "4i", 0.3836, 0, 0.7164]], "relaxed_in": "r²SCAN+rVV10", "starting_structure": "a calculated one from the Alexandria database"}, "ground_state": {"method": "r²SCAN+rVV10", "program": "dft", "energy_above_hull_meV_per_atom": 72, "magnetic_order": "antiferromagnetic"}, "notes_on_the_results": {"notes": ["Holes: 100 mₑ at 10° from the normal to the ab plane, 170 along b and 250 at 10° from a, with a harmonic mean of 150. Within the layers the mass runs from 130 mₑ along c to 170 along b, with a harmonic mean of 150. Their density-of-states mass, with all bands and valleys, is 26.6 mₑ. At the edge's own wavevector, the next band of its spin lies 0.07 eV lower. Among the states within 0.1 eV of the edge, that vertical distance falls to about 0.01 eV.", "HSE06 puts a band edge in another valley, so the masses may differ from these.", "The gap of these bands, 1.04 eV, is well under HSE06's, 1.92, so their edges may be other states than the real ones, or have other shapes.", "The magnetic cell is twice as large as the crystal's primitive cell. That folds the bands, so the next band can be the same one, brought from another wavevector."], "on_the_method": {"known_error": "We have no test on magnets or on bands as narrow as its electrons' and holes', whose masses depend strongly on the functional, and whose real carriers often hop as small polarons."}}, "run_times": {"this_property": ["r²SCAN+rVV10 single point with band energies, 6 runs (12 atoms, 144 k-points, spin-polarised): from 11 s (bands at 1 k-point) to 62 s (bands at 320 k-points) on 16 vCPUs, summing to 3.1 min.", "BoltzTraP2, band interpolation and Boltzmann transport (12 atoms, 10 bands, 624 irreducible k-points): 10 s on 4 vCPUs (AMD EPYC).", "Together these used 50 vCPU-minutes."]}}